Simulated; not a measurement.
{"material": "amorphous SiO₂/largely crystalline HfO₂ with an oxide layer of Lu", "family": "dipole layers between amorphous silica and largely crystalline hafnia", "design": {"dopant": "Lu", "codopant": null, "share": 50}, "added_cations_1e14_per_cm2": {"Lu": 7.26}, "method": "Learned potentials made this structure. NEP89 quenched the two films, and PET-MAD relaxed them, and then, with every mass set to 25 u, melted the middle of the stack at 5000 K, held it at 3200 K for 4.5 ps, cooled it to 1400 K in 9 ps and then to 100 K, and relaxed it. r²SCAN at 500 eV (PAW, Γ point, dipole correction) then relaxed it for up to 12 steps, towards 0.12 eV/Å. Atoms tagged 0 stayed where the potentials put them, and those tagged 2 moved as one body. The undoped stacks' and crystalline oxides' values were calculated beforehand in the DFT code, with the same PAW files. A threshold shift is the vacuum step of a blank, which is the same stack with a layer of HfO₂, less this stack's.", "check_against_measurements": "This method missed its check: for six elements, differences between mean shifts were 0.32 V off, where 0.25 was allowed and predicting no change gives 0.44. That supports a large change's direction, and not its size. The other quantities are unchecked. No measured shift was compared for Lu.", "limits": "There is no silicon channel, gate metal or fixed charge, and the layer was put at the interface by hand. The potentials have no explicit long-range electrostatics. PET-MAD's energies favour large dipoles more than r²SCAN's do, so it probably exaggerates differences between layers. The slab's free faces can set its gap. The melt's height is fixed by an assumed volume for each oxide, which the added thickness mostly repeats.", "note": "This is one small glass. Its step scatters from glass to glass by 0.6 to 1.2 V, depending on the layer, so only the mean of many is a prediction. A state's shares are as the DFT code divides it among the atoms, and another division would give other shares.", "zero_of_the_shifts": "The blank only adds HfO₂ to HfO₂, which should shift nothing, yet its vacuum step lies 0.26 ± 0.05 V from that of the stack with no layer, for an unknown cause. So the zero of these shifts is unsure by about that much, and those from the blank were mostly more negative than the measured ones. This layer's mean shift is negative from the blank and positive from the stack with no layer, so the calculation doesn't show which way it moves a threshold.", "threshold_shift_of_all_cells_V": {"mean": -0.252, "standard_error": 0.076, "cells": 128, "mean_from_the_stack_with_no_layer": 0.013}, "r2SCAN": {"vacuum_step_hafnia_less_silica_eV": -0.755, "slab_gap_eV": 4.373, "highest_filled_state_shares": {"Si": 0.0, "O": 0.9, "Hf": 0.02, "Lu": 0.08}, "lowest_empty_state_shares": {"Si": 0.01, "O": 0.46, "Hf": 0.49, "Lu": 0.05}, "threshold_shift_V": -1.077, "largest_force_left_eV_per_angstrom": 0.101, "dopants": {"Lu": {"effective_coordination_number": 5.5, "oxygen_bond_angstrom": 2.209, "share_of_its_oxygens_on_Si": 0.39, "share_of_its_oxygens_on_Hf": 0.64}}, "Si_O_Si_bridges": 43, "oxygens_on_one_Si": 10, "O_O_bonds": 0}, "structure_from_the_learned_potentials": {"cell_angstrom": [10.5, 10.5, 29.0], "elements": "Si O O O O Si O Si O O O O O O O O Si O O O O Si Si O Si Si Si Si O O O O O O O O O Si O O O Si Si O O O Si O Si Si Si Si O O Si O O O O O O O Si Si O O Si Si O Si O O Hf O O O Hf O O Hf O Hf Hf Hf O O O Hf Hf Hf O O O O O O O O O O O Hf O Hf Hf O O O Hf Hf O Hf O Hf O O O O O Hf Hf O O O O O Hf O O O O Hf Hf O Hf O O O O O O O Hf Hf O Lu O Lu O O O Lu Lu Lu Lu O O O O Lu O O O Lu", "tags": "11111001100110100000000001110111011111111100100110011011011010110000000121211111112121121212121212212222112111111121222221222111221221112222122211111111111111111111", "positions_angstrom": [[1.426, 8.055, 12.529], [6.357, 6.18, 12.052], [7.817, 1.847, 10.879], [4.017, 4.662, 14.273], [4.041, 0.071, 10.234], [8.188, 0.898, 6.768], [1.486, 5.811, 5.119], [2.732, 10.487, 11.14], [2.706, 4.221, 11.866], [5.612, 6.841, 7.116], [10.018, 4.666, 8.378], [10.013, 2.761, 11.884], [3.371, 2.32, 16.244], [2.063, 1.444, 7.739], [8.821, 9.084, 10.163], [3.98, 1.221, 5.79], [5.26, 0.381, 6.361], [0.76, 6.857, 7.434], [5.217, 0.581, 7.962], [10.128, 4.132, 5.872], [8.543, 2.496, 7.095], [6.962, 6.324, 7.914], [1.515, 7.2, 6.028], [6.756, 0.891, 5.956], [4.861, 9.972, 9.07], [2.684, 5.59, 10.98], [9.456, 1.536, 10.937], [4.619, 0.819, 12.937], [9.312, 0.175, 5.794], [3.177, 1.116, 12.203], [9.57, 4.937, 13.55], [4.215, 5.831, 10.497], [3.102, 7.544, 6.242], [2.262, 6.718, 12.085], [2.435, 9.213, 12.05], [0.033, 8.179, 11.78], [6.25, 9.388, 9.693], [2.696, 1.52, 14.985], [1.585, 0.057, 10.022], [10.198, 1.478, 9.449], [6.535, 5.685, 9.327], [6.779, 2.736, 11.794], [1.259, 4.335, 5.832], [4.125, 8.691, 8.377], [1.656, 5.619, 9.718], [7.865, 5.227, 7.049], [2.407, 1.551, 6.109], [9.634, 2.65, 14.641], [2.688, 4.083, 13.49], [0.943, 5.465, 8.255], [9.067, 4.085, 7.127], [7.714, 9.155, 9.039], [0.792, 2.633, 19.784], [0.387, 9.993, 7.658], [9.221, 9.133, 11.717], [9.67, 0.216, 11.877], [1.448, 0.438, 5.413], [3.636, 4.241, 18.028], [1.558, 0.472, 15.294], [7.754, 7.709, 8.347], [7.683, 3.494, 12.934], [8.077, 10.421, 8.113], [9.323, 3.378, 13.226], [5.781, 5.41, 10.733], [0.643, 8.482, 5.476], [5.111, 9.277, 6.037], [0.287, 9.986, 6.035], [4.492, 8.036, 6.92], [2.027, 2.975, 5.375], [0.948, 0.635, 8.659], [1.867, 4.512, 7.336], [5.98, 3.811, 10.913], [8.573, 9.756, 22.342], [1.254, 4.89, 18.804], [4.692, 9.749, 23.829], [4.298, 8.036, 14.361], [10.134, 0.968, 19.673], [1.35, 6.394, 16.442], [8.868, 1.11, 17.998], [2.134, 2.763, 18.251], [3.533, 2.791, 20.216], [5.29, 8.143, 16.101], [0.738, 0.995, 23.44], [2.441, 9.816, 18.659], [7.458, 1.007, 22.059], [9.281, 6.264, 20.169], [9.261, 7.89, 17.928], [5.989, 1.002, 23.453], [10.056, 4.388, 19.735], [3.33, 6.24, 22.348], [8.75, 9.656, 19.891], [1.883, 9.742, 23.867], [6.742, 7.508, 14.815], [4.692, 6.244, 23.83], [3.608, 6.083, 20.001], [1.884, 6.24, 23.867], [6.292, 4.924, 18.422], [7.137, 6.256, 23.881], [1.887, 2.741, 23.866], [0.812, 9.827, 20.06], [4.742, 4.5, 21.865], [0.74, 7.993, 23.444], [4.738, 0.997, 21.868], [0.739, 4.492, 23.443], [4.968, 0.775, 16.733], [6.214, 0.378, 18.516], [4.695, 2.752, 23.822], [6.369, 9.946, 16.15], [7.866, 9.624, 17.677], [10.164, 8.126, 19.737], [8.809, 2.74, 20.184], [4.901, 1.105, 19.88], [0.8, 3.069, 16.809], [2.601, 6.212, 18.188], [9.985, 1.007, 21.856], [1.569, 7.915, 18.662], [9.989, 8.001, 21.86], [4.742, 7.992, 21.87], [9.942, 9.756, 23.814], [5.989, 4.502, 23.455], [8.575, 6.256, 22.348], [1.092, 0.767, 18.053], [7.46, 8.004, 22.063], [7.138, 2.753, 23.875], [7.135, 9.753, 23.872], [6.044, 2.445, 16.737], [4.815, 4.428, 19.754], [3.631, 9.91, 20.214], [2.211, 0.992, 22.052], [9.943, 6.25, 23.821], [3.832, 9.377, 17.111], [8.573, 2.756, 22.344], [3.328, 9.743, 22.35], [9.228, 9.781, 16.167], [7.743, 6.05, 17.36], [1.552, 5.008, 14.149], [9.987, 4.504, 21.859], [2.216, 7.991, 22.058], [7.46, 4.509, 22.064], [2.212, 4.492, 22.053], [3.624, 1.156, 18.326], [9.946, 2.752, 23.816], [5.991, 8.0, 23.457], [3.328, 2.744, 22.345], [4.171, 0.802, 14.55], [0.064, 4.658, 15.602], [6.716, 7.802, 17.649], [2.808, 6.627, 14.818], [2.244, 2.604, 13.901], [6.862, 5.04, 15.835], [4.083, 6.468, 16.671], [4.928, 4.231, 16.244], [10.273, 1.201, 16.143], [7.648, 5.78, 13.992], [10.344, 7.977, 15.92], [8.128, 8.578, 12.718], [5.646, 2.033, 12.694], [9.096, 6.312, 15.745], [5.32, 10.004, 12.496], [7.457, 2.798, 18.369], [6.059, 2.756, 19.932], [1.19, 7.986, 14.133], [8.94, 4.468, 18.0], [6.036, 8.185, 12.93]]}, "structure_after_r2SCAN": {"cell_angstrom": [10.5, 10.5, 29.0], "elements": "Si O O O O Si O Si O O O O O O O O Si O O O O Si Si O Si Si Si Si O O O O O O O O O Si O O O Si Si O O O Si O Si Si Si Si O O Si O O O O O O O Si Si O O Si Si O Si O O Hf O O O Hf O O Hf O Hf Hf Hf O O O Hf Hf Hf O O O O O O O O O O O Hf O Hf Hf O O O Hf Hf O Hf O Hf O O O O O Hf Hf O O O O O Hf O O O O Hf Hf O Hf O O O O O O O Hf Hf O Lu O Lu O O O Lu Lu Lu Lu O O O O Lu O O O Lu", "tags": "11111001100110100000000001110111011111111100100110011011011010110000000121211111112121121212121212212222112111111121222221222111221221112222122211111111111111111111", "positions_angstrom": [[1.555, 8.093, 12.438], [6.363, 6.234, 11.964], [7.849, 1.864, 10.899], [4.171, 4.73, 14.151], [4.069, 0.156, 10.193], [8.188, 0.898, 6.768], [1.486, 5.811, 5.119], [2.791, 10.569, 11.126], [2.766, 4.233, 11.803], [5.612, 6.841, 7.116], [10.018, 4.666, 8.378], [10.095, 2.705, 11.88], [3.562, 2.408, 16.141], [2.063, 1.444, 7.739], [8.853, 9.063, 10.118], [3.98, 1.221, 5.79], [5.26, 0.381, 6.361], [0.76, 6.857, 7.434], [5.217, 0.581, 7.962], [10.128, 4.132, 5.872], [8.543, 2.496, 7.095], [6.962, 6.324, 7.914], [1.515, 7.2, 6.028], [6.756, 0.891, 5.956], [4.861, 9.972, 9.07], [2.738, 5.594, 10.922], [9.471, 1.504, 10.953], [4.768, 0.906, 12.892], [9.312, 0.175, 5.794], [3.303, 1.166, 12.188], [9.779, 5.014, 13.413], [4.246, 5.814, 10.382], [3.102, 7.544, 6.242], [2.402, 6.759, 12.017], [2.572, 9.254, 11.992], [0.186, 8.205, 11.641], [6.248, 9.367, 9.688], [2.861, 1.571, 14.924], [1.616, 0.11, 10.033], [10.185, 1.445, 9.447], [6.582, 5.659, 9.306], [6.861, 2.817, 11.801], [1.259, 4.335, 5.832], [4.125, 8.691, 8.377], [1.66, 5.637, 9.707], [7.865, 5.227, 7.049], [2.407, 1.551, 6.109], [9.737, 2.787, 14.608], [2.819, 4.128, 13.431], [0.943, 5.465, 8.255], [9.067, 4.085, 7.127], [7.717, 9.151, 9.029], [1.053, 2.812, 19.652], [0.387, 9.993, 7.658], [9.302, 9.051, 11.651], [9.635, 0.154, 11.873], [1.448, 0.438, 5.413], [3.906, 4.408, 17.872], [1.72, 0.521, 15.23], [7.754, 7.709, 8.347], [7.814, 3.636, 12.846], [8.077, 10.421, 8.113], [9.434, 3.464, 13.168], [5.8, 5.41, 10.69], [0.643, 8.482, 5.476], [5.111, 9.277, 6.037], [0.287, 9.986, 6.035], [4.492, 8.036, 6.92], [2.027, 2.975, 5.375], [0.948, 0.635, 8.659], [1.867, 4.512, 7.336], [6.012, 3.819, 10.884], [8.893, 9.942, 22.206], [1.541, 5.056, 18.701], [5.012, 9.936, 23.692], [4.389, 8.213, 14.241], [10.397, 1.144, 19.544], [1.581, 6.508, 16.35], [9.102, 1.284, 17.879], [2.382, 2.945, 18.113], [3.823, 2.986, 20.087], [5.456, 8.326, 15.977], [1.059, 1.181, 23.302], [2.692, 10.002, 18.564], [7.778, 1.194, 21.922], [9.556, 6.442, 20.049], [9.46, 8.066, 17.834], [6.31, 1.188, 23.316], [10.326, 4.574, 19.593], [3.65, 6.427, 22.211], [9.032, 9.852, 19.814], [2.204, 9.929, 23.73], [6.822, 7.676, 14.665], [5.013, 6.43, 23.693], [3.89, 6.265, 19.858], [2.205, 6.426, 23.73], [6.562, 5.111, 18.248], [7.458, 6.442, 23.744], [2.208, 2.927, 23.729], [1.085, 10.002, 19.949], [5.063, 4.686, 21.728], [1.061, 8.179, 23.307], [5.059, 1.184, 21.73], [1.06, 4.679, 23.306], [5.195, 0.949, 16.628], [6.459, 0.519, 18.392], [5.016, 2.938, 23.685], [6.576, 10.115, 16.018], [8.054, 9.786, 17.531], [10.417, 8.314, 19.614], [9.082, 2.944, 20.035], [5.175, 1.284, 19.747], [1.024, 3.238, 16.692], [2.861, 6.381, 18.066], [10.306, 1.193, 21.719], [1.793, 8.093, 18.497], [10.31, 8.187, 21.723], [5.063, 8.178, 21.734], [10.263, 9.942, 23.677], [6.309, 4.689, 23.318], [8.896, 6.442, 22.211], [1.331, 0.94, 17.94], [7.781, 8.19, 21.926], [7.459, 2.94, 23.738], [7.455, 9.94, 23.735], [6.267, 2.619, 16.624], [5.085, 4.601, 19.604], [3.924, 10.084, 20.088], [2.532, 1.179, 21.914], [10.264, 6.437, 23.684], [4.047, 9.555, 17.01], [8.894, 2.943, 22.207], [3.649, 9.93, 22.213], [9.427, 9.942, 16.044], [7.974, 6.248, 17.182], [1.716, 5.079, 14.094], [10.307, 4.69, 21.722], [2.536, 8.177, 21.921], [7.78, 4.696, 21.927], [2.532, 4.678, 21.916], [3.869, 1.334, 18.233], [10.266, 2.938, 23.679], [6.312, 8.186, 23.32], [3.648, 2.93, 22.208], [4.322, 0.828, 14.495], [0.202, 4.821, 15.533], [6.923, 7.975, 17.476], [2.995, 6.706, 14.702], [2.379, 2.652, 13.852], [7.14, 5.247, 15.634], [4.318, 6.621, 16.528], [5.217, 4.415, 16.08], [10.467, 1.365, 16.074], [7.966, 6.12, 13.777], [10.65, 8.182, 15.907], [8.266, 8.299, 12.608], [5.745, 2.177, 12.771], [9.334, 6.593, 15.57], [5.572, 10.176, 12.375], [7.733, 3.009, 18.207], [6.334, 2.942, 19.758], [1.33, 8.043, 14.032], [9.236, 4.688, 17.809], [6.022, 8.254, 12.791]]}, "run_times": ["melt and quench of 2 cells with the learned potential PET-MAD, 64 runs (164 atoms): 2,737 to 4,659 s each on 4 vCPUs (AMD EPYC, Intel Xeon).", "r²SCAN relaxation, 128 runs (164 atoms): 130 to 1,307 s each on 16 vCPUs (AMD EPYC, Intel Xeon).", "HSE06 single point, 4 runs (164 atoms): 473 to 563 s each on 16 vCPUs (AMD EPYC)."]}